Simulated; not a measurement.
{"formula": "CaV2O4", "space_group": "P2_1/m", "property": "effective masses", "method": {"name": "r²SCAN+U without spin–orbit coupling or phonons, as the bare bands' conductivity masses, averaged over each edge's carriers at 300 K", "program": "The DFT code and BoltzTraP2 26.3.1"}, "notes": ["A carrier's mass is the harmonic mean over directions.", "The distance to the next band is the least at one k-point, among the states within 0.1 eV of the edge.", "The moments are held in their order, which a real crystal may have lost at 300 K. Another order, even of nearly the same energy, can halve or double a heavy mass.", "Values are capped at 50 mₑ. A heavier mass is only rough, and the interpolation's noise can make it far too light.", "These masses can depend strongly on the U, and with the same U two codes differed by a quarter in one of our tests. Real carriers in such a crystal may hop as small polarons, which are left out.", "The remaining notes are on the crystal's structure and ground state.", "In our tests on oxides, the gap in r²SCAN with a U missed measured ones by 0.5 eV on average, and was about as often too wide as too narrow.", "r²SCAN+U can choose the wrong magnetic order, or give one to a crystal that really has none."], "caution": "Some of these results are doubtful; see the notes after them.", "structure": {"cell": {"a": 5.117, "b": 11.111, "c": 5.898, "beta": 90.62}, "sites": [["Ca", "2e", 0.1586, 0.25, 0.2589], ["Ca", "2e", 0.5309, 0.25, 0.762], ["V", "2a", 0, 0, 0], ["V", "2c", 0, 0, 0.5], ["V", "4f", 0.4886, 0.5103, 0.7502], ["O", "4f", 0.1557, 0.5995, 0.749], ["O", "4f", 0.18, 0.588, 0.2505], ["O", "4f", 0.3372, 0.104, 0.5133], ["O", "4f", 0.3372, 0.1048, 0.0053]], "relaxed_in": "r²SCAN+U (U = 1 eV on V)", "starting_structure": "a calculated one from the Materials Project"}, "values": {"electron_mass_mₑ": 6.5, "electron_masses_by_direction_mₑ": {"at 5° from c": 2.4, "at 5° from the normal to the bc plane": 24, "along b": "over 50"}, "electron_density_of_states_mass_mₑ": 11, "effective_density_of_conduction_states_at_300_K_per_cm3": 9.3e+20, "distance_to_the_next_conduction_band_of_its_spin_eV": 0.0, "hole_mass_mₑ": 4.5, "hole_masses_by_direction_mₑ": {"at 15° from c": 2.0, "at 15° from the normal to the bc plane": 5.7, "along b": "over 50"}, "hole_density_of_states_mass_mₑ": 7.8, "effective_density_of_valence_states_at_300_K_per_cm3": 5.4e+20, "distance_to_the_next_valence_band_of_its_spin_eV": 0.0}, "ground_state": {"method": "r²SCAN+U", "program": "dft", "energy_above_hull_meV_per_atom": 23, "magnetic_order": "antiferromagnetic"}, "notes_on_the_results": {"notes": ["Electrons: 2.40 mₑ at 5° from c, 24.5 at 5° from the normal to the bc plane and 440 along b, with a harmonic mean of 6.53. Their density-of-states mass, with all bands and valleys, is 11.1 mₑ. Two bands of one spin meet at the edge.", "Holes: 2.05 mₑ at 15° from c, 5.71 at 15° from the normal to the bc plane and 190 along b, with a harmonic mean of 4.48. Their density-of-states mass, with all bands and valleys, is 7.77 mₑ. Two bands of one spin meet at the edge.", "The gap of these bands, 1.29 eV, is well under HSE06's, 2.67, but HSE06 can overstate the gaps of such compounds, so either may be the nearer.", "The magnetic cell is twice as large as the crystal's primitive cell. That folds the bands, so the next band can be the same one, brought from another wavevector.", "The remaining notes are on the crystal's structure and ground state.", "The crystal's relaxation began in space group P2_1 with 28 atoms in the primitive cell, and ended within 0.03 Å of the higher symmetry of space group P2_1/m.", "The crystal lies 23 meV per atom above another structure of this formula, one from the Materials Project in space group P2_1/c."], "on_the_method": {"known_error": "We have no test on magnets or on bands as narrow as its electrons' and holes', whose masses depend strongly on the functional and the U, and whose real carriers often hop as small polarons."}}, "run_times": {"this_property": ["r²SCAN+U single point with band energies, 7 runs (56 atoms, 60 k-points, spin-polarised): from 74 s (bands at 30 k-points) to 5.6 min (bands at 214 k-points) on 16 vCPUs (AMD EPYC), summing to 25 min.", "BoltzTraP2, band interpolation and Boltzmann transport (56 atoms, 44 bands, 397 irreducible k-points): 9 s on 4 vCPUs (AMD EPYC).", "Together these used 6.7 vCPU-hours."]}}